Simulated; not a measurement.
{"material": "Si₀.₅₉₃₇₅Ge₀.₂₈₁₂₅Sn₀.₁₂₅/Ge on Ge(001)", "family": "junctions of silicon, germanium and tin", "design": {"substrate": "Ge", "face": "001", "first": "Si0.59375Ge0.28125Sn0.125", "second": "Ge"}, "junction": "Si₀.₅₉₃₇₅Ge₀.₂₈₁₂₅Sn₀.₁₂₅/Ge on Ge(001)", "substrate": "Ge", "face": "001", "method": "VASP 6.6.1, with our DFT code for larger cells. Each layer is strained to the substrate's lattice and relaxed in r²SCAN+rVV10. Its band edges are HSE06's, plus the shift that spin–orbit coupling gives the valence edge in r²SCAN. A superlattice of the two, relaxed in r²SCAN, lines them up. An alloy's conduction edge is the centre of its lowest unfolded valley. An alloy's valence edge comes from the centre of its cell's three top levels, split again by the standard three-band formula, with its parents' calculated splitting under this strain and the cell's own strength of spin–orbit coupling. For the first layer, our DFT code then relaxed the small cell and several random ones of 256 atoms in r²SCAN+rVV10, under the same strain, and calculated their levels in HSE06. The random cells' mean edges take the place of the small cell's. They are lined up with that cell by the mean potential at their atoms. The two programs' energies are matched at the small cell's highest filled and lowest empty levels, and our DFT code's unfolded weights are scaled to match VASP's in the small cell. The superlattice, the spin–orbit shift and the structures that are shown are the small cell's. In each random cell, the top levels that the strain leaves within 0.1 eV of the highest are averaged and split again, and a valley's centre leaves out levels over 1 eV above its median.", "check_against_measurements": {"summary": "Against 19 measured junctions on (001), the barrier for holes missed by 0.10 eV on average, which passed narrowly. Most were measured by only one laboratory each, 17 have pure silicon as one side, and only three differ in tin, by up to 10%. The four barriers for electrons all join silicon to alloys with at most 35% germanium, so those in germanium-rich or tin alloys are unchecked, as are junctions of germanium with its tin alloys, the (110) face and the gaps.", "properties": {"barrier for holes": {"bar": "met", "least_change_taken_as_resolved": "0.2 eV"}, "barrier for electrons": {"bar": "missed, with only four measured junctions against the six needed, though those were 0.05 eV off on average", "least_change_taken_as_resolved": "0.2 eV"}}}, "limits": "The atoms are at rest and the interfaces abrupt. Each layer is taken as coherent and uniform, whether or not it could be grown so. This method's gaps are mostly too small, by up to about 0.3 eV in cubic III–V compounds, 0.5 in cubic II–VI ones and 0.9 in ZnO, so it can close a narrow gap that is really open. The random cells' standard errors are only from the scatter between them, and their edges aren't known to have converged with their size. A widely spread valley's centre is only a rough stand-in for a band edge, since real states lie below it. It depends a little on how the two programs' energies are matched, and on how far up its levels are counted. Alloys of very unlike anions can have partly localised states above their valence edge. The check against measurements was made without the larger cells, so it doesn't test that step.", "definition": "A barrier is the step in energy that a carrier meets in passing from the first layer into the second, as the mean of the superlattice's two interfaces. For electrons it is the second layer's conduction edge less the first's, and for holes the first layer's valence edge less the second's.", "barriers_eV": {"HSE06": {"electrons": 0.187, "holes": -0.279}, "HSE06 with spin–orbit coupling": {"electrons": 0.187, "holes": -0.31}}, "alignment_as_calculated": "of type II, with electrons in the first layer and holes in the second, whose edges lie 0.53 eV apart, though its smaller barrier is near enough to zero for the method's error to change the type", "first_layer": {"material": "Si0.59375Ge0.28125Sn0.125", "cell": "one special quasirandom structure of 32 atoms, and 4 random cells of 256 for its edges", "unstrained_a_by_Vegards_law_A": 5.631, "mean_strain_in_plane_percent": 0.34, "strain_along_growth_axis_percent": -0.48, "mean_tensile_stress_in_plane_GPa": 0.7, "mean_bond_lengths_A": {"Ge–Ge": 2.475, "Ge–Sn": 2.583, "Si–Ge": 2.414, "Si–Si": 2.379, "Si–Sn": 2.547, "Sn–Sn": 2.712}, "band_gap_eV": {"HSE06": 0.904, "HSE06 with spin–orbit coupling": 0.839}, "standard_errors_of_the_random_cells_mean_eV": {"valence_edge": 0.006, "conduction_edge": 0.001, "gap": 0.005}, "HSE06_valleys_above_conduction_edge_eV": {"Δ": [0.07, 0.07, 0.0], "X": [0.18, 0.18, 0.11], "L": [0.43, 0.43, 0.43, 0.43], "Γ": [1.31]}, "splitting_of_top_two_valence_bands_from_its_parents_under_this_strain_eV": 0.03, "small_cells_own_highest_level_above_the_valence_edge_eV": 0.035, "structure_before_relaxing": {"cell_A": [[7.99, 0.0, 0.0], [0.0, 7.99, 0.0], [0.0, 0.0, 11.226]], "symbols": ["Si", "Si", "Si", "Sn", "Si", "Ge", "Sn", "Sn", "Ge", "Si", "Si", "Si", "Si", "Si", "Si", "Ge", "Si", "Si", "Ge", "Si", "Si", "Ge", "Si", "Ge", "Sn", "Si", "Si", "Si", "Ge", "Ge", "Ge", "Si"], "positions_A": [[0.0, 0.0, 0.702], [1.998, 0.0, 2.105], [1.998, 1.998, 3.508], [0.0, 1.998, 4.912], [0.0, 0.0, 6.315], [1.998, 0.0, 7.718], [1.998, 1.998, 9.121], [0.0, 1.998, 10.525], [0.0, 3.995, 0.702], [1.998, 3.995, 2.105], [1.998, 5.993, 3.508], [0.0, 5.993, 4.912], [0.0, 3.995, 6.315], [1.998, 3.995, 7.718], [1.998, 5.993, 9.121], [0.0, 5.993, 10.525], [3.995, 0.0, 0.702], [5.993, 0.0, 2.105], [5.993, 1.998, 3.508], [3.995, 1.998, 4.912], [3.995, 0.0, 6.315], [5.993, 0.0, 7.718], [5.993, 1.998, 9.121], [3.995, 1.998, 10.525], [3.995, 3.995, 0.702], [5.993, 3.995, 2.105], [5.993, 5.993, 3.508], [3.995, 5.993, 4.912], [3.995, 3.995, 6.315], [5.993, 3.995, 7.718], [5.993, 5.993, 9.121], [3.995, 5.993, 10.525]]}, "structure_after_relaxing": {"cell_A": [[7.99, 0.0, 0.0], [0.0, 7.99, 0.0], [0.0, 0.0, 11.208]], "symbols": ["Si", "Si", "Si", "Sn", "Si", "Ge", "Sn", "Sn", "Ge", "Si", "Si", "Si", "Si", "Si", "Si", "Ge", "Si", "Si", "Ge", "Si", "Si", "Ge", "Si", "Ge", "Sn", "Si", "Si", "Si", "Ge", "Ge", "Ge", "Si"], "positions_A": [[0.001, -0.107, 0.856], [2.033, -0.04, 2.117], [2.095, 1.97, 3.431], [0.033, 1.992, 4.938], [-0.016, -0.138, 6.318], [2.013, -0.152, 7.566], [2.056, 2.003, 8.976], [-0.101, 1.978, 10.619], [-0.002, 4.105, 0.872], [1.958, 4.023, 2.24], [2.001, 6.013, 3.555], [-0.018, 6.01, 4.891], [0.008, 4.145, 6.35], [2.003, 4.162, 7.627], [2.025, 6.007, 9.098], [0.035, 6.025, 10.537], [4.007, -0.073, 0.72], [5.968, -0.09, 2.114], [5.9, 1.971, 3.438], [3.962, 1.974, 4.871], [3.999, -0.032, 6.196], [5.968, -0.016, 7.635], [5.933, 1.967, 9.006], [4.105, 1.87, 10.514], [4.006, 4.048, 0.713], [6.04, 4.067, 2.236], [5.991, 6.008, 3.558], [4.009, 6.022, 4.846], [3.973, 4.036, 6.219], [5.975, 4.011, 7.699], [5.963, 6.023, 9.131], [3.959, 6.106, 10.437]]}}, "second_layer": {"material": "Ge", "cell": "four atoms", "unstrained_a_by_Vegards_law_A": 5.65, "mean_strain_in_plane_percent": 0.0, "strain_along_growth_axis_percent": 0.0, "mean_tensile_stress_in_plane_GPa": -0.0, "mean_bond_lengths_A": {"Ge–Ge": 2.447}, "band_gap_eV": {"HSE06": 0.812, "HSE06 with spin–orbit coupling": 0.716}, "HSE06_valleys_above_conduction_edge_eV": {"L": [-0.0, -0.0, 0.0, 0.0], "Γ": [0.09], "Δ": [0.24, 0.24, 0.24], "X": [0.44, 0.44, 0.44]}, "r2SCAN_splitting_of_top_two_valence_bands_eV": 0.0, "structure_before_relaxing": {"cell_A": [[3.995, 0.0, 0.0], [0.0, 3.995, 0.0], [0.0, 0.0, 5.65]], "symbols": ["Ge", "Ge", "Ge", "Ge"], "positions_A": [[0.0, 0.0, 0.706], [1.998, 0.0, 2.119], [1.998, 1.998, 3.531], [0.0, 1.998, 4.944]]}, "structure_after_relaxing": {"cell_A": [[3.995, 0.0, 0.0], [0.0, 3.995, 0.0], [0.0, 0.0, 5.65]], "symbols": ["Ge", "Ge", "Ge", "Ge"], "positions_A": [[0.0, 0.0, 0.706], [1.998, 0.0, 2.119], [1.998, 1.998, 3.531], [0.0, 1.998, 4.944]]}}, "superlattice_before_relaxing": {"cell_A": [[7.99, 0.0, 0.0], [0.0, 7.99, 0.0], [0.0, 0.0, 33.762]], "symbols": ["Si", "Si", "Si", "Sn", "Si", "Ge", "Sn", "Sn", "Ge", "Si", "Si", "Si", "Si", "Si", "Si", "Ge", "Si", "Si", "Ge", "Si", "Si", "Ge", "Si", "Ge", "Sn", "Si", "Si", "Si", "Ge", "Ge", "Ge", "Si", "Si", "Si", "Si", "Sn", "Ge", "Si", "Si", "Si", "Si", "Si", "Ge", "Si", "Sn", "Si", "Si", "Si", "Ge", "Ge", "Ge", "Ge", "Ge", "Ge", "Ge", "Ge", "Ge", "Ge", "Ge", "Ge", "Ge", "Ge", "Ge", "Ge", "Ge", "Ge", "Ge", "Ge", "Ge", "Ge", "Ge", "Ge", "Ge", "Ge", "Ge", "Ge", "Ge", "Ge", "Ge", "Ge", "Ge", "Ge", "Ge", "Ge", "Ge", "Ge", "Ge", "Ge", "Ge", "Ge", "Ge", "Ge", "Ge", "Ge", "Ge", "Ge"], "positions_A": [[0.001, 7.883, 0.856], [2.033, 7.951, 2.117], [2.095, 1.97, 3.431], [0.033, 1.992, 4.938], [7.974, 7.853, 6.318], [2.013, 7.838, 7.566], [2.056, 2.003, 8.976], [7.89, 1.978, 10.619], [7.988, 4.105, 0.872], [1.958, 4.023, 2.24], [2.001, 6.013, 3.555], [7.972, 6.01, 4.891], [0.008, 4.145, 6.35], [2.003, 4.162, 7.627], [2.025, 6.007, 9.098], [0.035, 6.025, 10.537], [4.007, 7.917, 0.72], [5.968, 7.9, 2.114], [5.9, 1.971, 3.438], [3.962, 1.974, 4.871], [3.999, 7.958, 6.196], [5.968, 7.974, 7.635], [5.933, 1.967, 9.006], [4.105, 1.87, 10.514], [4.006, 4.048, 0.713], [6.04, 4.067, 2.236], [5.991, 6.008, 3.558], [4.009, 6.022, 4.846], [3.973, 4.036, 6.219], [5.975, 4.011, 7.699], [5.963, 6.023, 9.131], [3.959, 6.106, 10.437], [0.001, 7.883, 12.064], [2.033, 7.951, 13.325], [2.095, 1.97, 14.639], [0.033, 1.992, 16.146], [7.988, 4.105, 12.08], [1.958, 4.023, 13.448], [2.001, 6.013, 14.763], [7.972, 6.01, 16.099], [4.007, 7.917, 11.928], [5.968, 7.9, 13.322], [5.9, 1.971, 14.646], [3.962, 1.974, 16.079], [4.006, 4.048, 11.921], [6.04, 4.067, 13.444], [5.991, 6.008, 14.766], [4.009, 6.022, 16.054], [7.99, 7.99, 17.518], [1.998, 7.99, 18.931], [1.998, 1.998, 20.343], [7.99, 1.998, 21.756], [7.99, 7.99, 23.168], [1.998, 7.99, 24.581], [1.998, 1.998, 25.993], [7.99, 1.998, 27.406], [7.99, 7.99, 28.818], [1.998, 7.99, 30.231], [1.998, 1.998, 31.643], [7.99, 1.998, 33.056], [7.99, 3.995, 17.518], [1.998, 3.995, 18.931], [1.998, 5.993, 20.343], [7.99, 5.993, 21.756], [7.99, 3.995, 23.168], [1.998, 3.995, 24.581], [1.998, 5.993, 25.993], [7.99, 5.993, 27.406], [7.99, 3.995, 28.818], [1.998, 3.995, 30.231], [1.998, 5.993, 31.643], [7.99, 5.993, 33.056], [3.995, 7.99, 17.518], [5.993, 7.99, 18.931], [5.993, 1.998, 20.343], [3.995, 1.998, 21.756], [3.995, 7.99, 23.168], [5.993, 7.99, 24.581], [5.993, 1.998, 25.993], [3.995, 1.998, 27.406], [3.995, 7.99, 28.818], [5.993, 7.99, 30.231], [5.993, 1.998, 31.643], [3.995, 1.998, 33.056], [3.995, 3.995, 17.518], [5.993, 3.995, 18.931], [5.993, 5.993, 20.343], [3.995, 5.993, 21.756], [3.995, 3.995, 23.168], [5.993, 3.995, 24.581], [5.993, 5.993, 25.993], [3.995, 5.993, 27.406], [3.995, 3.995, 28.818], [5.993, 3.995, 30.231], [5.993, 5.993, 31.643], [3.995, 5.993, 33.056]]}, "superlattice_after_relaxing": {"cell_A": [[7.99, 0.0, 0.0], [0.0, 7.99, 0.0], [0.0, 0.0, 33.762]], "symbols": ["Si", "Si", "Si", "Sn", "Si", "Ge", "Sn", "Sn", "Ge", "Si", "Si", "Si", "Si", "Si", "Si", "Ge", "Si", "Si", "Ge", "Si", "Si", "Ge", "Si", "Ge", "Sn", "Si", "Si", "Si", "Ge", "Ge", "Ge", "Si", "Si", "Si", "Si", "Sn", "Ge", "Si", "Si", "Si", "Si", "Si", "Ge", "Si", "Sn", "Si", "Si", "Si", "Ge", "Ge", "Ge", "Ge", "Ge", "Ge", "Ge", "Ge", "Ge", "Ge", "Ge", "Ge", "Ge", "Ge", "Ge", "Ge", "Ge", "Ge", "Ge", "Ge", "Ge", "Ge", "Ge", "Ge", "Ge", "Ge", "Ge", "Ge", "Ge", "Ge", "Ge", "Ge", "Ge", "Ge", "Ge", "Ge", "Ge", "Ge", "Ge", "Ge", "Ge", "Ge", "Ge", "Ge", "Ge", "Ge", "Ge", "Ge"], "positions_A": [[0.006, 7.993, 0.796], [2.011, 7.972, 2.114], [2.093, 1.976, 3.438], [0.037, 1.996, 4.947], [7.971, 7.85, 6.311], [2.017, 7.833, 7.549], [2.058, 2.006, 8.959], [7.889, 1.974, 10.61], [8.001, 3.993, 0.809], [1.936, 4.017, 2.238], [1.973, 6.019, 3.533], [7.961, 6.014, 4.876], [0.006, 4.154, 6.341], [2.004, 4.17, 7.608], [2.026, 6.005, 9.084], [0.036, 6.024, 10.523], [3.992, 7.96, 0.754], [5.982, 7.959, 2.09], [5.902, 1.98, 3.46], [3.959, 1.977, 4.873], [4.001, 7.95, 6.17], [5.965, 7.972, 7.622], [5.931, 1.967, 8.992], [4.107, 1.871, 10.503], [3.988, 4.033, 0.734], [6.058, 4.029, 2.201], [6.014, 6.013, 3.489], [4.016, 6.024, 4.789], [3.975, 4.05, 6.196], [5.973, 4.014, 7.686], [5.963, 6.022, 9.12], [3.958, 6.1, 10.421], [0.002, 7.874, 12.056], [2.044, 7.944, 13.308], [2.099, 1.963, 14.617], [0.023, 1.956, 16.094], [7.986, 4.109, 12.07], [1.957, 4.021, 13.437], [2.011, 6.011, 14.752], [8.002, 6.024, 16.095], [4.008, 7.909, 11.907], [5.96, 7.883, 13.307], [5.896, 1.96, 14.604], [3.973, 1.984, 16.041], [4.01, 4.051, 11.916], [6.043, 4.08, 13.446], [5.986, 6.016, 14.796], [3.987, 5.997, 16.091], [7.997, 7.865, 17.598], [2.029, 7.966, 18.944], [1.997, 2.001, 20.321], [7.988, 1.997, 21.741], [7.989, 7.988, 23.165], [1.995, 7.994, 24.596], [1.999, 2.004, 26.013], [7.99, 2.015, 27.418], [7.99, 7.996, 28.793], [1.965, 7.997, 30.227], [1.98, 1.967, 31.688], [7.995, 1.968, 33.155], [7.996, 4.109, 17.528], [2.018, 4.013, 18.914], [2.035, 5.983, 20.367], [7.987, 5.989, 21.738], [7.989, 3.994, 23.164], [1.997, 3.99, 24.586], [2.002, 5.985, 26.007], [7.991, 5.978, 27.419], [7.99, 3.992, 28.865], [1.995, 3.991, 30.294], [1.965, 6.026, 31.664], [7.998, 6.024, 33.156], [3.985, 7.993, 17.451], [5.959, 7.967, 18.926], [5.993, 2.0, 20.312], [3.997, 1.999, 21.741], [3.997, 8.003, 23.184], [5.996, 7.994, 24.598], [5.993, 2.004, 26.013], [3.997, 2.002, 27.437], [3.998, 7.991, 28.852], [6.027, 7.995, 30.234], [6.013, 1.968, 31.694], [3.992, 1.877, 33.072], [3.987, 3.984, 17.433], [5.97, 4.012, 18.899], [5.954, 5.984, 20.354], [3.998, 5.986, 21.805], [3.997, 3.979, 23.184], [5.994, 3.989, 24.589], [5.99, 5.985, 26.008], [3.996, 5.989, 27.437], [3.997, 3.995, 28.872], [5.998, 3.992, 30.299], [6.028, 6.024, 31.676], [3.991, 6.123, 33.006]]}, "run_times": ["r²SCAN+rVV10 relaxation of the 32-atom cell in our DFT code (32 atoms): 15 s on 16 vCPUs (AMD EPYC).", "HSE06 levels of the 32-atom cell in our DFT code (32 atoms): 28 s on 16 vCPUs (AMD EPYC).", "r²SCAN+rVV10 relaxation of a random cell of 256 atoms in our DFT code, 4 runs (256 atoms): 120 to 197 s each on 32 vCPUs (AMD EPYC).", "HSE06 levels of a random cell of 256 atoms in our DFT code, 4 runs (256 atoms): 18 to 23 s each on one H200."]}